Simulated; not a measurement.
{"formula": "EuCl2", "space_group": "Pnma", "property": "refractive index and optical absorption", "method": {"name": "r²SCAN+rVV10 by independent particles, moved to HSE06's gap, without excitons, local fields, phonons or spin–orbit coupling", "program": "dft", "known_error": "We have no test on magnets, and in our tests on 54 other crystals with direct gaps over 1.2 eV, it missed the refractive index measured below the gap by 3% on average."}, "notes": ["The onsets share the error of HSE06's gap. In our tests on three rock-salt chalcogenides of divalent europium, HSE06's gap was 1 to 1.5 eV narrower than the measured one, and we have no test on its other compounds.", "The remaining notes are on the crystal's structure and ground state.", "r²SCAN can make the volume of a compound of divalent Eu 5% too small.", "Going by its formulas, the lowest mixture of competing phases holds more trivalent Eu than the crystal does. r²SCAN binds that ion too weakly, and so puts the crystal too low against that mixture, by up to about 30 meV per atom.", "r²SCAN puts europium's filled 4f states too high, so the real gap may be much wider than r²SCAN's.", "r²SCAN+rVV10 can choose the wrong magnetic order, or give one to a crystal that really has none."], "caution": "Some of these results are doubtful; see the notes after them.", "values": {"refractive_index_at_long_wavelengths": 1.86, "electronic_permittivity": 3.44, "refractive_index_at_589_nm": 1.89, "refractive_index_at_589_nm_by_polarisation": {"along a": 1.89, "along b": 1.9, "along c": 1.9}, "birefringence_at_long_wavelengths": 0.005, "birefringence_at_589_nm": 0.004, "abbe_number": 28, "onset_of_direct_absorption_at_1_per_μm_eV": 3.48, "onset_above_band_gap_eV": 0.11, "onset_of_direct_absorption_at_10_per_μm_eV": 4.32, "direct_absorption_at_589_nm_per_μm": 0, "efficiency_of_an_ideal_solar_cell_0.5_μm_thick_by_direct_absorption_percent": 1.3}, "structure": {"cell": {"a": 7.447, "b": 4.435, "c": 8.902}, "sites": [["Eu", "4c", 0.2496, 0.25, 0.118], ["Cl", "4c", 0.0248, 0.25, 0.8334], ["Cl", "4c", 0.1435, 0.25, 0.4291]], "relaxed_in": "r²SCAN+rVV10", "starting_structure": "a calculated one from the Materials Project"}, "ground_state": {"method": "r²SCAN+rVV10", "program": "dft", "energy_above_hull_meV_per_atom": 0, "magnetic_order": "ferromagnetic"}, "notes_on_the_results": {"notes": ["Every transition is moved up by 2.17 eV, which makes the least direct gap 3.40 eV, as in HSE06. The band gap in HSE06 is 3.37 eV, and without phonons nothing is absorbed between the two.", "The transition across r²SCAN+rVV10's least direct gap, at Γ, is weak: its Kane energy 2|p|²/m is 0.12 eV, as a mean over polarisations (0.00 along a, 0.20 along b and 0.17 along c). That is summed over the 5 transitions within about 0.03 eV of the lowest. No transition at that point up to 3.0 eV higher has a mean Kane energy of 1 eV.", "The polarisations' onsets lie close together: their spread, from where one reaches 1 per μm to where all do, is 0.07 eV.", "Up to 10 eV, the mean ε₂, smoothed, has a peak of 1.4 at 4.6 eV.", "The shift exceeds the gap that it corrects, so the strength of the absorption near the edge is uncertain. Where that absorption is strong, the index is uncertain too, even at long wavelengths. In a magnet one shift for all transitions is crude, and those within an ion's own shell, which colour many such crystals, are missing. r²SCAN+rVV10 misplaces the f levels of Eu, so the transitions from or to them are unreliable."]}, "run_times": {"this_property": ["HSE06 single point with band energies (12 atoms, 45 k-points, bands at 8 k-points, spin-polarised): 60 s on 16 vCPUs (AMD EPYC).", "r²SCAN+rVV10 single point with independent-particle optics, 2 runs (12 atoms, 160 k-points, spin-polarised): 46 s (1 k-point for the optics, 67 empty bands) and 6.9 min (103 empty bands) on 16 vCPUs (AMD EPYC).", "Together these used 2.3 vCPU-hours."]}}